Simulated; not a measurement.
{"formula": "Sc2TeO6", "space_group": "P321", "property": "Raman spectrum", "method": {"name": "harmonic modes at Γ, from force constants, Born charges and Raman tensors by perturbation theory in r²SCAN, with Placzek's formula for a powder's areas at 532 nm and 300 K, off resonance", "program": "The DFT code, with our own scripts for the modes, their symmetries and their areas", "known_error": "In our tests on 40 insulators, half of 110 measured Raman lines were met within 1.4%, and nine in ten within 7%; the line of largest area was the one that is measured strongest in 8 of 10 crystals (whose spectra we took from memory), and no efficiency was set against a measured one."}, "notes": ["Strongest means of largest area. Widths aren't calculated, and a narrow line may stand taller.", "Only a few kinds of bond are examined in naming a mode's motion, so it may also stretch others.", "The values leave out spin–orbit coupling.", "The remaining notes are on the crystal's structure and ground state.", "The gap in r²SCAN is typically 20 to 30% too narrow, by our tests."], "values": {"lines_allowed_by_symmetry": 38, "strongest_line_cm-1": 726, "strongest_line_percent_of_area": 33, "strongest_line_efficiency_1e-9_per_cm_per_sr": 220, "total_efficiency_1e-9_per_cm_per_sr": 670, "lines": [{"frequency_cm-1": 123, "symmetry": "E", "area_percent_of_strongest": "<1", "kinetic_energy_and_motion": "Te 45%, Sc 31%, O 24%"}, {"frequency_cm-1": 132, "symmetry": "A1", "area_percent_of_strongest": 1, "kinetic_energy_and_motion": "Te 57%, O 42%"}, {"frequency_cm-1": 142, "symmetry": "E", "area_percent_of_strongest": "<1", "kinetic_energy_and_motion": "Te 52%, Sc 29%, O 19%"}, {"frequency_cm-1": 180, "symmetry": "E", "area_percent_of_strongest": 5, "kinetic_energy_and_motion": "O 66%, Sc 22%"}, {"frequency_cm-1": 184, "symmetry": "A1", "area_percent_of_strongest": 9, "kinetic_energy_and_motion": "Sc 76%, O 22%"}, {"frequency_cm-1": 201, "symmetry": "E", "area_percent_of_strongest": 1, "kinetic_energy_and_motion": "O 53%, Sc 40%"}, {"frequency_cm-1": 230, "symmetry": "E", "area_percent_of_strongest": "<1", "kinetic_energy_and_motion": "Sc 72%, O 25%"}, {"frequency_cm-1": 246, "symmetry": "E", "area_percent_of_strongest": "<1", "kinetic_energy_and_motion": "O 67%, Sc 30%"}, {"frequency_cm-1": 254, "symmetry": "E", "area_percent_of_strongest": "<1", "kinetic_energy_and_motion": "O 50%, Sc 49%"}, {"frequency_cm-1": 265, "symmetry": "E", "area_percent_of_strongest": 1, "kinetic_energy_and_motion": "Sc 85%"}, {"frequency_cm-1": 279, "symmetry": "A1", "area_percent_of_strongest": "<1", "kinetic_energy_and_motion": "O 73%, Te 17%"}, {"frequency_cm-1": 289, "symmetry": "E", "area_percent_of_strongest": 2, "kinetic_energy_and_motion": "O 53%, Sc 39%"}, {"frequency_cm-1": 313, "symmetry": "A1", "area_percent_of_strongest": 5, "kinetic_energy_and_motion": "O 52%, Sc 42%"}, {"frequency_cm-1": 313, "symmetry": "E", "area_percent_of_strongest": 5, "kinetic_energy_and_motion": "O 56%, Sc 36%"}, {"frequency_cm-1": 322, "symmetry": "E", "area_percent_of_strongest": 2, "kinetic_energy_and_motion": "O 49%, Sc 48%"}, {"frequency_cm-1": 331, "symmetry": "E", "area_percent_of_strongest": "<1", "kinetic_energy_and_motion": "O 60%, Sc 23%, Te 16%"}, {"frequency_cm-1": 336, "symmetry": "E", "area_percent_of_strongest": 24, "kinetic_energy_and_motion": "O 54%, Te 26%, Sc 19%"}, {"frequency_cm-1": 359, "symmetry": "A1", "area_percent_of_strongest": 4, "kinetic_energy_and_motion": "O 67%, Sc 32%"}, {"frequency_cm-1": 373, "symmetry": "E", "area_percent_of_strongest": "<1", "kinetic_energy_and_motion": "O 88%"}, {"frequency_cm-1": 408, "symmetry": "A1", "area_percent_of_strongest": "<1", "kinetic_energy_and_motion": "O 73%, Sc 27%"}, {"frequency_cm-1": 423, "symmetry": "A1", "area_percent_of_strongest": 4, "kinetic_energy_and_motion": "O 90%"}, {"frequency_cm-1": 426, "symmetry": "E", "area_percent_of_strongest": 1, "kinetic_energy_and_motion": "O 86%"}, {"frequency_cm-1": 444, "symmetry": "E", "area_percent_of_strongest": 21, "kinetic_energy_and_motion": "O 90%"}, {"frequency_cm-1": 456, "symmetry": "E", "area_percent_of_strongest": 4, "kinetic_energy_and_motion": "O 84%"}, {"frequency_cm-1": 480, "symmetry": "E", "area_percent_of_strongest": 22, "kinetic_energy_and_motion": "O 91%"}, {"frequency_cm-1": 507, "symmetry": "A1", "area_percent_of_strongest": 19, "kinetic_energy_and_motion": "O 98%"}, {"frequency_cm-1": 532, "symmetry": "E", "area_percent_of_strongest": 3, "kinetic_energy_and_motion": "O 86%"}, {"frequency_cm-1": 559, "symmetry": "E", "area_percent_of_strongest": 3, "kinetic_energy_and_motion": "O 92%"}, {"frequency_cm-1": 583, "symmetry": "A1", "area_percent_of_strongest": "<1", "kinetic_energy_and_motion": "O 96%"}, {"frequency_cm-1": 587, "symmetry": "E", "area_percent_of_strongest": 5, "kinetic_energy_and_motion": "O 99%; stretches Te–O"}, {"frequency_cm-1": 616, "symmetry": "E", "area_percent_of_strongest": 9, "kinetic_energy_and_motion": "O 98%; stretches Te–O"}, {"frequency_cm-1": 627, "symmetry": "A1", "area_percent_of_strongest": 3, "kinetic_energy_and_motion": "O 91%; stretches Te–O"}, {"frequency_cm-1": 653, "symmetry": "E", "area_percent_of_strongest": 11, "kinetic_energy_and_motion": "O 96%; stretches Te–O"}, {"frequency_cm-1": 668, "symmetry": "E", "area_percent_of_strongest": 24, "kinetic_energy_and_motion": "O 92%; stretches Te–O"}, {"frequency_cm-1": 720, "symmetry": "E", "area_percent_of_strongest": 1, "kinetic_energy_and_motion": "O 87%; stretches Te–O"}, {"frequency_cm-1": 726, "symmetry": "A1", "area_percent_of_strongest": 100, "kinetic_energy_and_motion": "O 100%; stretches Te–O"}, {"frequency_cm-1": 733, "symmetry": "E", "area_percent_of_strongest": 2, "kinetic_energy_and_motion": "O 91%; stretches Te–O"}, {"frequency_cm-1": 780, "symmetry": "A1", "area_percent_of_strongest": 8, "kinetic_energy_and_motion": "O 96%; stretches Te–O"}], "optical_modes_by_where_symmetry_allows_them": {"Raman": "12A1", "infrared": "14A2", "Raman and infrared": "26E"}, "mean_electronic_permittivity": 4.06}, "structure": {"cell": {"a": 8.762, "c": 4.81}, "sites": [["Sc", "3e", 0.3708, 0, 0], ["Sc", "3f", 0.7064, 0, 0.5], ["Te", "1a", 0, 0, 0], ["Te", "2d", "1/3", "2/3", 0.4972], ["O", "6g", 0.0904, 0.2098, 0.2192], ["O", "6g", 0.1244, 0.5806, 0.2735], ["O", "6g", 0.2226, 0.4562, 0.7206]], "relaxed_in": "r²SCAN", "starting_structure": "a calculated one from the Materials Project"}, "ground_state": {"method": "r²SCAN", "program": "dft", "energy_above_hull_meV_per_atom": 0, "magnetic_order": "none"}, "notes_on_the_results": {"notes": ["In the vibration at 726 cm⁻¹, with the largest move of an atom taken as 0.1 Å, the first-order changes of length include +0.05 to +0.10 Å for Te–O (1.91 to 1.93 Å long) and −0.08 to 0.00 Å for Sc–O (2.06 to 2.20 Å long, and changing most at 2.07).", "For the three strongest lines, the sites with at least 15% of the kinetic energy are: O2 (51%) and O3 (38%) in the A1 line at 726 cm⁻¹; O1 (27%), O3 (21%), Te2 (19%) and Sc2 (17%) in the E line at 336 cm⁻¹; O1 (51%) and O3 (28%) in the E line at 668 cm⁻¹. An element's sites are numbered in the structure's order.", "Polar modes are given at their transverse frequencies, with only the Raman area that is scattered within about 15 cm⁻¹ of those. Their longitudinal and oblique waves scatter at other frequencies, up to 795 cm⁻¹, and are left out of the lines, the total and the shares.", "A separate calculation of its harmonic spectrum, by frozen waves, found no imaginary mode at its own wavevectors."]}, "run_times": {"this_property": ["r²SCAN DFPT Γ-point phonons, permittivity and Born charges with their ground state (27 atoms, 36 k-points, further k-points of its own for the field's response): 86 s on 16 vCPUs (AMD EPYC).", "r²SCAN DFPT Raman tensors and χ⁽²⁾ with their ground state (27 atoms, 16 k-points, 45-point k-mesh for the density and further k-points of its own for the field's response): 92 s on 16 vCPUs (AMD EPYC).", "Together these used 47 vCPU-minutes."]}}